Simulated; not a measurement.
{"formula": "SrF2", "space_group": "Fm-3m", "property": "relaxed structure and ground state", "method": {"name": "B3LYP", "program": "dft", "in_general": "The crystal is relaxed with density functional theory in a plane-wave PAW code, using B3LYP, a hybrid functional that was fitted to molecules, with a fifth of exact exchange, with spin. DFT starts from a learned potential's guess (PET-MAD or PET-OMat) where that lies near the starting structure, and from the starting structure too where the guess goes far. A few collinear magnetic orders are tried wherever a moment survives, and the relaxation keeps the starting symmetry unless such an order lowers it. All this is at 0 K, for perfectly ordered crystals, without zero-point energy, spin–orbit coupling, a Hubbard U or long-range dispersion forces. Here r²SCAN relaxes each crystal first and searches its magnetic orders. B3LYP then relaxes it again on a coarser k-mesh, and its energy is corrected to the usual mesh by the change that r²SCAN shows between the two. In HSE06, where we tested it, that leaves an error of about 2 meV per atom in an insulator, and up to 20 in a metal. Where both functionals give a crystal no moments and a gap of over 0.15 eV, and r²SCAN shows that the coarser mesh displaces its structure, that is corrected in the same way."}, "values": {"volume_Å3_per_atom": 16.71, "density_g_per_cm3": 4.16, "formation_energy_eV_per_atom": -4.26, "band_gap_eV": 9.07, "least_direct_gap_eV": 9.17, "magnetic_order": "none"}, "structure": {"cell": {"a": 5.853}, "sites": [["Sr", "4a", 0, 0, 0], ["F", "8c", 0.25, 0.25, 0.25]], "relaxed_in": "B3LYP", "starting_structure": "a measured one from the Crystallography Open Database", "before_relaxation": {"space_group": "Fm-3m", "cell": {"a": 5.8}, "sites": [["Sr", "4a", 0, 0, 0], ["F", "8c", 0.25, 0.25, 0.25]]}}, "measured": ["Measured at an unlisted temperature: a = 5.800 Å (Wyckoff, Crystal Structures, volume 1, 1963; COD 9009043). The relaxed volume is 2.8% larger."], "notes_on_the_results": {"notes": ["Relaxed SrF₂: space group Fm-3m, 3 atoms in the primitive cell, 16.71 Å³ per atom, 4.16 g/cm³", "Neighbours: Sr has 8 F at 2.53 Å [SrF₈ cube]. F has 4 Sr at 2.53 Å.", "Formation energy: −4.260 eV per atom, from fcc Sr (space group Fm-3m) and F₂ molecules.", "Magnetism: no moments.", "r²SCAN had relaxed the crystal to 16.18 Å³ per atom.", "Band gap (B3LYP): 9.07 eV, indirect, from X to Γ. The least direct gap is 9.17 eV, at Γ. On this structure r²SCAN's gap is 7.43 eV, and its least direct gap is 7.53 eV."]}, "run_times": {"this_calculation": ["r²SCAN single point, 4 runs (3 atoms): from 1 s (9×9×9 k-mesh) to 3 s (6×6×6 k-mesh, spin-polarised) on 4 vCPUs (Intel Xeon), summing to 6 s.", "r²SCAN relaxation (3 atoms, 6×6×6 k-mesh, 4 steps): 3 s on 4 vCPUs (Intel Xeon).", "B3LYP relaxation (3 atoms, 4×4×4 k-mesh, 4 steps): 4 s on 16 vCPUs (Intel Xeon).", "r²SCAN single point with band energies, 2 runs (3 atoms, 6×6×6 k-mesh): 1 s (bands at 6 k-points) and 2 s (bands at 46 k-points) on 4 vCPUs (Intel Xeon).", "B3LYP single point with band energies (3 atoms, 5×5×5 k-mesh, bands at 2 k-points): 4 s on 16 vCPUs (Intel Xeon).", "Together these used 2.9 vCPU-minutes."]}}